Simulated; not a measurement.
{"material": "Zn(0001) on W-ended WC(0001) (tungsten carbide structure)", "family": "metal films on conducting carbides and nitrides", "design": {"metal": "Zn(0001)", "substrate": "WC(0001):W"}, "interface": "Zn(0001) on W-ended WC(0001) (tungsten carbide structure)", "metal_structure": "hcp", "model": "A clean film on a clean face, at 0 K. It is strained to a common cell with at least six of its atoms to a layer, and never to a smaller one or a multiple of that, even where the two lattices match, so it usually meets the face at many different sites. The work of adhesion is the work to part them, or twice the metal's surface energy if that is less. The contact angle follows from it by the Young–Dupré equation.", "method": "r²SCAN+rVV10 with PAW at 450 eV, in the DFT code. The learned potential PET-MAD searched for the face's reconstruction and the film's placing, and DFT relaxed the lowest that it found, with the ceramic's lower half held and the film's outer layers rigid. There is no dipole correction. Each material's crystal and surface energy, and an insulator's band edges, were calculated once beforehand, and aren't among this design's timed runs.", "check_against_measurements": {"summary": "The work of adhesion was compared with published wetting, mostly read at second hand (Samsonov 1980, Xiao 1996, Nicholas 1998, Frage 2002, and others). Nearly all is of liquid drops, whose works were divided by 0.78, the median ratio of the liquids' measured tensions to the calculated surface energies. Only six pairs on these crystals were scored, too few for a verdict. Changes between Ag, Cu, Co and Ni on TiN were 0.89 J/m² off, against 1.68 for predicting none. The one change of substrate was 2.7 J/m² off, against a single doubtful angle for Co on ZrN, so the least change is supported only for a change of metal. On TiN and TiC, Ag, Cu, Co and Sn came out 0.5 to 1.2 J/m² too high. Pairs that reacted in the laboratory or were disputed were left out, though some are allowed here, such as Co on TiC. The angle was not scored, and the height is unchecked. Those six are all on the rock salt structure. Two that were found later, Cu on Mo₂C and Ag on Ti₂SnC, were missed by 0.1 and 0.2 J/m². The second was calculated to wet fully, so its value is just twice silver's surface energy. The other structures are unchecked, as are films of Sb, Bi and compounds.", "properties": {"work of adhesion": {"bar": "missed, with an error in a change of 1.30 J/m² where at most 0.45 was allowed, on 4 independent changes where 8 were needed", "least_change_taken_as_resolved": "1.5 J/m²"}}}, "work_of_adhesion_J_per_m2": 1.15, "work_to_part_J_per_m2": 2.95, "work_to_part_before_sides_relax_J_per_m2": 3.44, "work_to_part_by_PET_MAD_J_per_m2": 2.86, "contact_angle_degrees": 0, "metal_surface_energy_J_per_m2": 0.58, "ceramic_surface_energy_mean_of_both_faces_J_per_m2": 5.39, "first_layer_above_highest_ceramic_atom_angstrom": 2.26, "first_layer_to_nearest_ceramic_atom": {"Zn–W": {"least_angstrom": 2.59, "mean_angstrom": 2.69}, "Zn–C": {"least_angstrom": 3.61, "mean_angstrom": 3.88}}, "area_angstrom2": 51.2, "film_principal_strains": [-0.0206, -0.0206], "angle_as_laid_between_film_shortest_in_plane_bond_and_face_shortest_repeat_degrees": 19.1, "k_mesh": [4, 4, 1], "structure_relaxed_by_PET_MAD": {"cell_angstrom": [[-7.267, 2.517, 0.0], [-5.813, -5.035, 0.0], [0.0, 0.0, 27.785]], "elements": ["W", "W", "W", "W", "W", "W", "W", "C", "C", "C", "C", "C", "C", "C", "W", "W", "W", "W", "W", "W", "W", "C", "C", "C", "C", "C", "C", "C", "W", "W", "W", "W", "W", "W", "W", "C", "C", "C", "C", "C", "C", "C", "Zn", "Zn", "Zn", "Zn", "Zn", "Zn", "Zn", "Zn", "Zn", "Zn", "Zn", "Zn", "Zn", "Zn", "Zn", "Zn", "Zn", "Zn", "Zn", "Zn", "Zn", "Zn", "Zn", "Zn", "Zn", "Zn", "Zn", "Zn", "Zn", "Zn", "Zn", "Zn", "Zn", "Zn", "Zn", "Zn"], "positions_angstrom": [[-10.124, -2.521, 12.281], [-8.71, 0.043, 12.281], [-7.292, -2.56, 12.279], [-5.857, -0.016, 12.28], [-4.36, -2.52, 12.428], [-2.929, 0.042, 12.281], [-5.778, -5.067, 12.281], [-4.377, 0.834, 10.898], [-8.717, -1.664, 10.896], [-7.257, -4.209, 10.896], [-5.802, -1.696, 10.934], [-11.62, -1.659, 10.935], [-2.928, -1.682, 10.936], [-7.269, 0.838, 10.871], [-10.175, -2.511, 9.471], [-8.726, 0.002, 9.468], [-7.261, -2.519, 9.47], [-5.813, -0.006, 9.468], [-4.36, -2.517, 9.489], [-2.912, -0.005, 9.471], [0.003, 0.004, 9.468], [-4.36, 0.839, 8.089], [-8.72, -1.678, 8.089], [-7.267, -4.196, 8.089], [-5.813, -1.678, 8.089], [-11.627, -1.678, 8.089], [-2.907, -1.678, 8.089], [-7.267, 0.839, 8.089], [-10.177, -2.516, 6.59], [-8.723, 0.001, 6.59], [-7.27, -2.516, 6.59], [-5.817, 0.001, 6.59], [-4.363, -2.516, 6.59], [-2.91, 0.001, 6.59], [-0.003, 0.001, 6.59], [-4.367, 0.84, 5.5], [-8.727, -1.677, 5.5], [-7.273, -4.195, 5.5], [-5.82, -1.677, 5.5], [-11.633, -1.677, 5.5], [-2.913, -1.677, 5.5], [-7.273, 0.84, 5.5], [-15.464, -3.58, 14.609], [-13.623, -1.483, 14.591], [-17.443, -5.032, 15.566], [-13.08, -4.199, 14.571], [-11.356, -2.443, 14.609], [-15.171, -6.021, 14.595], [-17.72, -2.562, 14.59], [-15.984, -0.834, 14.536], [-19.678, -4.054, 14.602], [-15.934, -4.751, 17.654], [-14.053, -3.071, 17.072], [-12.139, -1.467, 17.647], [-13.586, -5.602, 17.056], [-11.624, -3.933, 17.047], [-9.734, -2.231, 16.94], [-18.461, -3.875, 17.65], [-16.47, -2.286, 16.933], [-14.509, -0.541, 16.925], [-15.514, -3.366, 19.915], [-13.577, -1.688, 19.915], [-17.452, -5.044, 19.915], [-13.092, -4.205, 19.915], [-11.154, -2.527, 19.915], [-15.03, -5.883, 19.915], [-17.937, -2.527, 19.915], [-15.999, -0.848, 19.915], [-19.874, -4.205, 19.915], [-15.999, -4.764, 22.285], [-14.061, -3.086, 22.285], [-12.123, -1.408, 22.285], [-13.577, -5.603, 22.285], [-11.639, -3.925, 22.285], [-9.701, -2.247, 22.285], [-18.421, -3.925, 22.285], [-16.483, -2.247, 22.285], [-14.546, -0.569, 22.285]]}, "structure_relaxed_by_DFT": {"cell_angstrom": [[-7.267, 2.517, 0.0], [-5.813, -5.035, 0.0], [0.0, 0.0, 27.785]], "elements": ["W", "W", "W", "W", "W", "W", "W", "C", "C", "C", "C", "C", "C", "C", "W", "W", "W", "W", "W", "W", "W", "C", "C", "C", "C", "C", "C", "C", "W", "W", "W", "W", "W", "W", "W", "C", "C", "C", "C", "C", "C", "C", "Zn", "Zn", "Zn", "Zn", "Zn", "Zn", "Zn", "Zn", "Zn", "Zn", "Zn", "Zn", "Zn", "Zn", "Zn", "Zn", "Zn", "Zn", "Zn", "Zn", "Zn", "Zn", "Zn", "Zn", "Zn", "Zn", "Zn", "Zn", "Zn", "Zn", "Zn", "Zn", "Zn", "Zn", "Zn", "Zn"], "positions_angstrom": [[-10.131, -2.516, 12.273], [-8.717, 0.038, 12.268], [-7.29, -2.553, 12.273], [-5.845, -0.016, 12.264], [-4.361, -2.517, 12.402], [-2.93, 0.04, 12.27], [-5.784, -5.057, 12.269], [-4.376, 0.838, 10.911], [-8.716, -1.663, 10.912], [-7.257, -4.206, 10.912], [-5.806, -1.696, 10.947], [-11.618, -1.662, 10.948], [-2.926, -1.676, 10.948], [-7.268, 0.839, 10.896], [-10.174, -2.512, 9.463], [-8.726, 0.002, 9.46], [-7.263, -2.519, 9.462], [-5.814, -0.005, 9.46], [-4.361, -2.517, 9.484], [-2.911, -0.002, 9.462], [0.004, 0.003, 9.461], [-4.36, 0.839, 8.089], [-8.72, -1.678, 8.089], [-7.267, -4.196, 8.089], [-5.813, -1.678, 8.089], [-11.627, -1.678, 8.089], [-2.907, -1.678, 8.089], [-7.267, 0.839, 8.089], [-10.177, -2.516, 6.59], [-8.723, 0.001, 6.59], [-7.27, -2.516, 6.59], [-5.817, 0.001, 6.59], [-4.363, -2.516, 6.59], [-2.91, 0.001, 6.59], [-0.003, 0.001, 6.59], [-4.367, 0.84, 5.5], [-8.727, -1.677, 5.5], [-7.273, -4.195, 5.5], [-5.82, -1.677, 5.5], [-11.633, -1.677, 5.5], [-2.913, -1.677, 5.5], [-7.273, 0.84, 5.5], [-15.468, -3.584, 14.567], [-13.634, -1.503, 14.574], [-17.435, -5.036, 15.439], [-13.079, -4.191, 14.51], [-11.346, -2.443, 14.589], [-15.101, -6.035, 14.583], [-17.744, -2.531, 14.579], [-15.982, -0.852, 14.558], [-19.695, -4.05, 14.577], [-15.964, -4.752, 17.528], [-14.061, -3.074, 17.356], [-12.123, -1.439, 17.511], [-13.581, -5.597, 17.177], [-11.632, -3.925, 17.162], [-9.727, -2.238, 16.959], [-18.446, -3.888, 17.519], [-16.469, -2.278, 16.943], [-14.519, -0.549, 16.973], [-15.502, -3.362, 19.767], [-13.564, -1.683, 19.767], [-17.44, -5.04, 19.767], [-13.08, -4.201, 19.767], [-11.142, -2.522, 19.767], [-15.017, -5.879, 19.767], [-17.924, -2.522, 19.767], [-15.986, -0.844, 19.767], [-19.862, -4.201, 19.767], [-15.986, -4.76, 22.137], [-14.048, -3.082, 22.137], [-12.111, -1.404, 22.137], [-13.564, -5.599, 22.137], [-11.626, -3.921, 22.137], [-9.688, -2.243, 22.137], [-18.409, -3.921, 22.137], [-16.471, -2.243, 22.137], [-14.533, -0.565, 22.137]]}, "work_of_adhesion_is_capped": "The calculated work to part is larger than the metal's own work of cohesion, so the work of adhesion is the latter. The work to part is the interface's, and a margin of under about 0.1 J/m² doesn't settle which would break first.", "run_times": ["search of a film's placings with PET-MAD (78 atoms): 85 s on 16 vCPUs (AMD EPYC).", "r²SCAN+rVV10 relaxation of a slab, 5 runs (36 to 78 atoms): 39 to 351 s each on 16 vCPUs (AMD EPYC, Intel Xeon)."]}